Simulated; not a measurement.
{"series": "The ions of Rh(O)Hₙ, in the gas", "what_changes": "the number of H ligands, n", "about": "These values are gathered from the members' own records, and the series may have further members that aren't given here. A pair of members is compared in the methods that have both. The methods disagree on it if two put it in opposite orders, each by more than any stated margin, and it's otherwise too close to tell if one is within that margin. Signs are counted likewise. A percentage is null where the mean size is within the margin. Agreement between methods doesn't show that they're right.", "quantities": [{"quantity": "the vertical ionisation energy, in eV", "methods_and_checks": ["Single points in PySCF, in a triple-zeta basis with diffuse functions (quadruple zeta for CCSD(T)), on ωB97X-D3(BJ) structures, with a shared spin–orbit shift and, unless the value is vertical, zero-point energy. A member may never have been made. The check that follows covers only the members that are marked as within it. On 24 measured vertical ionisation energies of transition metals' compounds (d⁰ and d¹⁰ halides and oxides, metallocenes and two carbonyls), ωB97M-V is off by a mean of 0.22 eV (2.3%), which passes the limit of 5% that was set beforehand, as do its trends."], "members": [{"member": "RhO", "PBE0-D3(BJ)": 8.81, "r²SCAN-D4": 8.86, "CCSD(T)": 8.65}, {"member": "Rh(O)H", "ωB97M-V": 9.3, "PBE0-D3(BJ)": 9.23, "r²SCAN-D4": 9.17, "B2GP-PLYP-D3(BJ)": 9.58, "CCSD(T)": 9.29}, {"member": "Rh(O)H2", "ωB97M-V": 9.48, "PBE0-D3(BJ)": 9.36, "r²SCAN-D4": 9.25, "B2GP-PLYP-D3(BJ)": 9.39, "CCSD(T)": 9.39}]}, {"quantity": "the adiabatic ionisation energy, in eV"}, {"quantity": "the adiabatic electron affinity, in eV", "methods_and_checks": ["Single points in PySCF, in a triple-zeta basis with diffuse functions (quadruple zeta for CCSD(T)), on ωB97X-D3(BJ) structures, with a shared spin–orbit shift and, unless the value is vertical, zero-point energy. A member may never have been made. Each ion has the lowest form that any start reached. Other isomers weren't searched for, and may lie lower. The check that follows covers only the members that are marked as within it. On 36 measured adiabatic electron affinities of transition metals' compounds (mostly oxides and carbonyls, with only two halides), ωB97M-V is off by a mean of 0.20 eV (9.8%), which passes the limit of 12% that was set beforehand, as do its trends."], "members": [{"member": "RhO", "note": "It's within the check. ωB97M-V's adiabatic electron affinity is 0.38 eV (24%) below the measured value that our check had for this molecule. CCSD(T) is within 0.02 eV of it. ωB97M-V is 0.36 eV from CCSD(T) for this value, so the main value is unsure. Its own record has more doubts.", "ωB97M-V": 1.2, "PBE0-D3(BJ)": 1.31, "r²SCAN-D4": 1.53, "B2GP-PLYP-D3(BJ)": 1.45, "CCSD(T)": 1.56}, {"member": "Rh(O)H", "note": "The quartet of Rh(O)H⁻ lies too close to its doublet to be sure of its spin.", "ωB97M-V": 1.75, "PBE0-D3(BJ)": 1.68, "r²SCAN-D4": 1.75, "B2GP-PLYP-D3(BJ)": 1.72, "CCSD(T)": 1.88}, {"member": "Rh(O)H2", "ωB97M-V": 2.09, "PBE0-D3(BJ)": 1.95, "r²SCAN-D4": 1.96, "B2GP-PLYP-D3(BJ)": 2.36, "CCSD(T)": 2.2}], "agreement": {"margin": 0.05, "all methods": {"on_each_member's_sign": {"agree": 3, "disagree": 0}, "on_each_pair's_order": {"agree": 3, "disagree": 0}}, "PBE0-D3(BJ) against ωB97M-V": {"on_each_member's_sign": {"agree": 3, "disagree": 0}, "on_each_pair's_order": {"agree": 3, "disagree": 0}, "mean_difference": -0.0333, "mean_absolute_difference_as_percent_of_the_mean_size": 6.3, "mean_absolute_difference_in_changes_between_members_as_percent_of_their_mean_size": 28.1}, "r²SCAN-D4 against ωB97M-V": {"on_each_member's_sign": {"agree": 3, "disagree": 0}, "on_each_pair's_order": {"agree": 3, "disagree": 0}, "mean_difference": 0.0667, "mean_absolute_difference_as_percent_of_the_mean_size": 9.1, "mean_absolute_difference_in_changes_between_members_as_percent_of_their_mean_size": 51.7}, "B2GP-PLYP-D3(BJ) against ωB97M-V": {"on_each_member's_sign": {"agree": 3, "disagree": 0}, "on_each_pair's_order": {"agree": 3, "disagree": 0}, "mean_difference": 0.163, "mean_absolute_difference_as_percent_of_the_mean_size": 10.9, "mean_absolute_difference_in_changes_between_members_as_percent_of_their_mean_size": 33.7}, "CCSD(T) against ωB97M-V": {"on_each_member's_sign": {"agree": 3, "disagree": 0}, "on_each_pair's_order": {"agree": 3, "disagree": 0}, "mean_difference": 0.2, "mean_absolute_difference_as_percent_of_the_mean_size": 11.9, "mean_absolute_difference_in_changes_between_members_as_percent_of_their_mean_size": 28.1}}}, {"quantity": "the peak of the total cross section for ionisation by electrons, in Å²", "methods_and_checks": ["The binary-encounter-Bethe (BEB) model, on PySCF's Hartree–Fock orbitals with its threshold moved to DFT's ionisation energy, or on G₀W₀'s levels from ωB97X-D3(BJ). Both have core potentials beyond Ne. On 1 measured peak cross section of a transition metal's compound, BEB on Hartree–Fock's levels is off by 0.30 Å² (2.0%), but that is too few to judge."], "members": [{"member": "RhO", "BEB on Hartree–Fock's levels": 7.37, "BEB on G₀W₀'s levels": 8.58}, {"member": "Rh(O)H", "BEB on Hartree–Fock's levels": 6.84, "BEB on G₀W₀'s levels": 8.22}, {"member": "Rh(O)H2", "BEB on Hartree–Fock's levels": 7.0, "BEB on G₀W₀'s levels": 8.31}], "agreement": {"BEB on G₀W₀'s levels against BEB on Hartree–Fock's levels": {"on_each_member's_sign": {"agree": 3, "disagree": 0}, "on_each_pair's_order": {"agree": 3, "disagree": 0}, "mean_difference": 1.3, "mean_absolute_difference_as_percent_of_the_mean_size": 18.4, "mean_absolute_difference_in_changes_between_members_as_percent_of_their_mean_size": 32.1}}}, {"quantity": "the mean static electronic polarisability, in Å³", "methods_and_checks": ["ωB97M-V without its VV10 term, in PySCF, with all electrons in x2c-TZVPPall and diffuse functions. The polarisability is the electronic part alone, from the dipole in small static fields. The check that follows covers only the members that are marked as within it. On 16 measured polarisabilities (of hydrides, halides, three metallocenes and OsO4), ωB97M-V is off by a mean of 0.31 Å³ (3.6%), which passes the limit of 6% that was set beforehand, as do its trends."], "members": [{"member": "RhO", "ωB97M-V": 5.6}, {"member": "Rh(O)H", "ωB97M-V": 6.14}, {"member": "Rh(O)H2", "ωB97M-V": 6.31}]}]}